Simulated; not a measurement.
{"property": "capture of carriers at a defect's level", "host": "monoclinic HfO₂", "formula": "HfO2", "space_group": "P2_1/c", "defect": "an interstitial F next to an interstitial F", "symbol": "F_i–F_i", "level": "(-1/-2)", "method": "Every value is calculated by DFT, and not measured, in our plane-wave PAW DFT code. Each is under its method's name: the screened hybrid HSE06; DD-r²SCAN, which is r²SCAN with a share of 1/ε∞ = 0.22 of unscreened exact exchange; the middle-range hybrid HISS; or plain r²SCAN, whose gap is too narrow. The cell has 144 sites, on r²SCAN's lattice, with one mean-value k-point and smooth cutoffs centred on 510 eV (HSE06 and HISS) and 570 eV (DD-r²SCAN and r²SCAN). Each charge's start came from a search of many sites, shapes and spins in r²SCAN and HSE06, on an earlier build. HSE06 relaxed those starts. To find two states that a downhill path joins, one charge's structure is then given the other charge and relaxed. Each method relaxed both states at those spins, and followed each along the line through the minima, with closed shells kept unpolarised. Lower electronic states were searched for at both minima's structures, and not at the other points. The points take a looser SCF tolerance than the default, which moved a test's energy by under 0.2 meV. Where the carrier leaves its orbital on the defect, the difference of the two curves is extended as a straight line. Levels have Kumagai and Oba's correction (Phys. Rev. B 89, 195205), and count from that method's own band edges. The ions beyond the cell are added, as a second vibration that a point charge displaces, to the relaxation energies, Huang–Rhys factors, light, barriers and cross-sections. Cross-sections follow Alkauskas, Yan and Van de Walle (Phys. Rev. B 90, 075202), on each method's anharmonic curves. All take HSE06's electron–phonon coupling with the bands within 26 meV of the edge, uncorrected for the cell's charge, and a point charge's Sommerfeld factor at HSE06's harmonic mean mass. That analysis is by our own code. There is no spin–orbit coupling, dispersion term, vibrational entropy or narrowing of the gap by vibrations.", "lab_check": {"result": "This kind missed most of the marks that were set before it was compared with measurements. Only its levels passed. The figures are HSE06's, mostly for Si, Ge and GaN, and no gate oxide or silicon nitride was checked.", "levels": "Passed in HSE06 and DD-r²SCAN, and missed in the other two. 55 of 57 were found, and missed by 0.13 eV on average (10% of the gap), and by up to 0.67. DD-r²SCAN's missed by 0.13, HISS's by 0.18 and r²SCAN's by 0.28. Differences within a host missed by 0.14 eV, which is 90% of their mean size, though those over 0.2 eV had the right sign in 93% of pairs. The only three in oxides (Ga₂O₃ and ZnO) were all about 0.4 eV too shallow (34 to 71% of their depth). HSE06's gaps of GaN and AlN are 8% too narrow, and the other hybrids' 5 to 16% too wide. Oxides' gaps may be further off.", "relaxation_energies": "Missed. 20 were too large by 0.17 eV on average (53% of the measured mean), as an offset and not a factor, and the other hybrids' were larger still. In GaN about 0.07 eV of that comes from how the measured ones are defined. Changes within a host were good to 28%, and those over 0.1 eV had the right sign in 96% of pairs. Ten phonon energies were 37% too low, largely as they leave out the ions beyond the cell.", "light": "Missed. All 16 energies were too low, by 0.45 eV on average (17%; DD-r²SCAN's missed by 12% and HISS's by 11%) and by up to 1.3 in ZnO, though changes over 0.2 eV within a host all had the right sign. Ten widths in GaN were within 11% on average, but their order was unreliable.", "cross_sections": "Missed badly. 30 of 44 got a value. The 16 that release under three times their relaxation energy were off by a median factor of 10, and by up to 10⁵. The other 14 were off by a median factor of about 6,000, and by up to 10¹⁰ or more, nearly all too low, as were all 7 at attractive centres.", "barriers": "Missed. The cross-sections' own had a value for only 11, which missed by 0.02 eV on average, or as much as their size. Of the 16 classical barriers on the curves, 8 were under 0.1 eV, and the rest were 0.12 to 2.3 eV. So a high barrier or a small cross-section here doesn't show that the real capture is slow."}, "known_error": "A random sample, of 69 levels of 25 defects, was repeated in HSE06 in a cell about twice as large, at one k-point. In gaps over 2 eV the levels moved by 0.3% of the gap on average, the relaxation energies by 1.5% of their mean and the barriers by 5% of theirs. In narrower gaps those were 1.3%, 7% and 27%, the last mostly in a few cases. Cross-sections typically moved under twofold, but at worst by over 10⁵ (in Ge). By the later, fuller set of those repeats, about one in nine distances between the minima, and one in seven Huang–Rhys factors, moved by 10% or more. Searching 26 crossings in all coordinates changed their barriers by about 20% of their mean, and lowered 5 by over 0.1 eV. In a small cell, VASP's HSE06 repeated 172 sums of the two relaxation energies to 0.3% of their mean in the wider gaps, and to 0.5% in the narrower. In one more it ended in another electronic state, and was 55% higher. A barrier that rests on an extended curve is rough. Searching 61 defects again, with three times the random moves, found a lower state at 7 of their 183 stable charges (4%).", "definitions": "Q is the mass-weighted distance along the straight line from the higher charge's minimum (x = 0) to the lower's (x = 1). A charge's relaxation energy is its energy at the other's structure above its own minimum. Its phonon energy is from the cell's curvature along Q about that minimum, and its Huang–Rhys factor counts the phonons in its relaxation. A barrier on the curves is the least classical energy at which the two states meet, with the carrier at its band's edge. Tunnelling or a crossing off the line can make a real activation energy far lower, and a repulsive centre's field adds to it. Marcus's is (released − λ)²/4λ, for the mean relaxation energy λ, where the two are within twofold. A capture is inverted if it releases more than the final charge's relaxation energy. Light's energies are vertical ones, between the level and that band's edge. They're given where they lie in the gap and both charges keep the carrier on the defect, and don't show that it glows. A width is at half height, for a Gaussian. It takes one vibration along the line for all those in the cell, and so is narrower than they would give wherever soft and stiff ones both take part. A cross-section is for direct capture by many phonons alone, into one final structure, and is the coefficient over √(3kT/m), with the density-of-states mass. It leaves out capture through excited or hydrogen-like states, other vibrations, Auger capture and light, so a real one can be far larger. The carrier is taken to be in its band, though many oxides trap holes by themselves. A host's atom between the sites, with an empty site beside it, has sometimes just swung aside by about 1 Å, with its bonds whole. A small v is a vacancy.", "notes_with_values_in_HSE06_unless_they_name_another_method": ["In this host HSE06 traps a hole with no defect, about 0.11 eV from its band's edge. So a defect binds one only by as much as its level is deeper than that.", "Some of these results are doubtful; see the notes after them."], "band_gap_eV": {"HSE06": 5.72, "DD-r²SCAN": 6.58, "HISS": 6.58, "r²SCAN": 4.59}, "level_above_valence_band_eV": {"HSE06": 2.06, "DD-r²SCAN": 2.51, "HISS": 2.55, "r²SCAN": 1.36}, "distance_between_the_minima_u½Å": {"HSE06": 4.43, "DD-r²SCAN": 4.45, "HISS": 4.49, "r²SCAN": 4.23}, "longest_move_of_an_atom_Å": {"HSE06": 0.35, "DD-r²SCAN": 0.35, "HISS": 0.36, "r²SCAN": 0.29}, "part_of_each_relaxation_energy_from_ions_beyond_the_cell_eV": 0.28, "states": [{"charge": -1, "net_spin_μB": 1, "structure_in_HSE06": "One O lies between the sites, with 3 O at 1.98 to 2.53 Å and 4 Hf at 2.12 to 2.86 Å. One F lies between the sites, with 1 F at 2.22 Å, 3 Hf at 2.28 to 2.36 Å and 7 O at 2.37 to 2.86 Å. One F lies 0.92 Å from a 3-fold site of O, with 3 Hf at 2.14 to 2.39 Å, 1 F at 2.22 Å and 5 O at 2.37 to 2.61 Å.", "relaxation_is_a_rough_one_from_an_extended_curve_in": "r²SCAN", "relaxation_energy_eV": {"HSE06": 1.62, "DD-r²SCAN": 1.71, "HISS": 1.86, "r²SCAN": 1.37}, "phonon_energy_meV": {"HSE06": 26, "DD-r²SCAN": 27, "HISS": 27, "r²SCAN": 25}, "Huang_Rhys_factor": {"HSE06": 54.0, "DD-r²SCAN": 57.0, "HISS": 61.0, "r²SCAN": 46.0}}, {"charge": -2, "net_spin_μB": 0, "structure_in_HSE06": "One O lies between the sites, with 3 Hf at 2.05 to 2.19 Å and 5 O at 2.33 to 2.56 Å. One F lies between the sites, with 1 F at 2.22 Å, 3 Hf at 2.27 to 2.42 Å and 7 O at 2.37 to 2.84 Å. One F lies 0.92 Å from a 3-fold site of O, with 3 Hf at 2.14 to 2.40 Å, 1 F at 2.22 Å and 5 O at 2.37 to 2.62 Å. Of the host's other atoms, these have drawn together: O–Hf from 3.73 to 2.69 Å.", "relaxation_energy_eV": {"HSE06": 2.12, "DD-r²SCAN": 2.19, "HISS": 2.3, "r²SCAN": 1.88}, "phonon_energy_meV": {"HSE06": 29, "DD-r²SCAN": 30, "HISS": 30, "r²SCAN": 28}, "Huang_Rhys_factor": {"HSE06": 66.0, "DD-r²SCAN": 68.0, "HISS": 70.0, "r²SCAN": 61.0}}], "electron_capture": {"reaction": "F_i–F_i(-1) + e⁻ → F_i–F_i(-2)", "centre": "repulsive", "energy_released_eV": {"HSE06": 3.66, "DD-r²SCAN": 4.07, "HISS": 4.03, "r²SCAN": 3.23}, "barrier_rests_on_an_extended_curve_in": "r²SCAN", "Marcus's_barrier_eV": {"HSE06": 0.43, "DD-r²SCAN": 0.57, "HISS": 0.46, "r²SCAN": 0.39}, "emitted_light_eV": {"HSE06": 1.55, "DD-r²SCAN": 1.88, "HISS": 1.73, "r²SCAN": 1.35}, "its_width_at_0_K_eV": {"HSE06": 0.65, "DD-r²SCAN": 0.66, "HISS": 0.68, "r²SCAN": 0.62}, "absorbed_light_that_frees_the_carrier_eV": {"HSE06": 5.28, "DD-r²SCAN": 5.78, "HISS": 5.89}, "doubts_on_the_cross_section": "The coupling along the line is very weak, as it is where symmetry forbids it, so other vibrations, or a band just past the edge, may carry the capture.", "direct_multiphonon_cross_section_at_300_K_cm²": {"HSE06": 4.7e-23, "DD-r²SCAN": 2.1e-24, "HISS": 1.5e-23, "r²SCAN": 1.7e-22}, "its_range_among_the_hybrids_in_decades": 1.3, "in_HSE06": {"coupling_eV_per_u½Å": 0.0024, "coupling_taken_at": "F_i–F_i(-1)", "Sommerfeld_factor_at_300_K": 0.009, "coefficient_at_300_K_cm³_per_s": 4.4e-16, "cross_section_cm²": {"150 K": "under 1e-24", "450 K": 6.4e-22}, "its_activation_energy_near_300_K_eV": 0.17}}, "hole_capture": {"reaction": "F_i–F_i(-2) + h⁺ → F_i–F_i(-1)", "centre": "attractive", "energy_released_eV": {"HSE06": 2.06, "DD-r²SCAN": 2.51, "HISS": 2.55, "r²SCAN": 1.36}, "barrier_rests_on_an_extended_curve_in": "HSE06, DD-r²SCAN, HISS and r²SCAN", "barrier_on_the_curves_eV": {"HSE06": 0.02, "DD-r²SCAN": 0.09, "r²SCAN": 0.0}, "Marcus's_barrier_eV": {"HSE06": 0.0, "DD-r²SCAN": 0.04, "HISS": 0.03, "r²SCAN": 0.01}, "emitted_light_eV": {"HSE06": 0.44, "DD-r²SCAN": 0.8, "HISS": 0.69}, "its_width_at_0_K_eV": {"HISS": 0.53}, "absorbed_light_that_frees_the_carrier_eV": {"HSE06": 4.17, "DD-r²SCAN": 4.7, "HISS": 4.84, "r²SCAN": 3.24}, "doubts_on_the_cross_section": "A value over 1.4e-14 cm² passes what s-wave scattering allows at 300 K, so it only shows that the capture is very fast.", "direct_multiphonon_cross_section_at_300_K_cm²": {"HSE06": 3.6e-13, "DD-r²SCAN": 5.8e-14, "HISS": 4.7e-14, "r²SCAN": 6.4e-13}, "its_range_among_the_hybrids_in_decades": 0.9, "in_HSE06": {"coupling_eV_per_u½Å": 0.018, "coupling_taken_at": "F_i–F_i(-1)", "Sommerfeld_factor_at_300_K": 30.0, "coefficient_at_300_K_cm³_per_s": 2.4e-06, "cross_section_cm²": {"150 K": 6.3e-13, "450 K": 2.5e-13}, "its_activation_energy_near_300_K_eV": -0.02}}, "agreement_between_methods": {"the_level_lies": {"in the gap's lower half": "HSE06, DD-r²SCAN, HISS and r²SCAN"}, "the_lower_barrier_on_the_curves_is": {"the hole's": "HSE06, DD-r²SCAN, HISS and r²SCAN"}, "the_electron's_capture_is": {"inverted": "HSE06, DD-r²SCAN, HISS and r²SCAN"}, "the_hole's_capture_is": {"inverted": "HSE06, DD-r²SCAN and HISS", "not inverted": "r²SCAN"}, "range_of_λ_among_the_hybrids_as_percent_of_its_mean": 11}, "atoms_in_HSE06": {"orbital_that_takes_the_carrier": "By Löwdin's projections at x = 0.5 and one k-point, which can make like atoms differ, it has 41% on O2 (mostly p) and 37% on O1 (mostly p), and 4% on the half of the atoms that is furthest from the defect.", "bonds_and_near_distances_that_change_most_Å_from_-1_to_-2": ["Hf7–O1 2.593 → 2.190", "O1–Hf8 2.857 → 3.235", "O1–O2 1.98 → 2.33", "Hf1–O10 2.275 → 2.504", "O2–Hf10 2.901 → 2.692", "Hf1–O8 2.315 → 2.450", "O1–Hf9 2.994 → 3.106"], "columns": "atom | place at x = 0, in Å from the defect's middle | move to x = 1, in Å | moments at x = 0 and 1, in μB | Bader charges likewise", "nearest_atoms": ["O1 | 0.00 2.53 1.38 | -0.01 0.05 -0.34 | 0.46 0.00 | -1.06 -1.33", "F1 | 0.43 -0.61 -1.48 | 0.03 0.00 0.01 | 0.00 0.00 | -0.82 -0.82", "F2 | -0.42 -1.92 0.10 | -0.01 0.00 -0.01 | 0.00 0.00 | -0.81 -0.81", "O2 | -0.80 3.71 2.76 | -0.02 0.06 0.11 | 0.45 0.00 | -1.07 -1.35", "Hf1 | -1.99 2.07 1.93 | 0.16 0.10 -0.04 | 0.00 0.00 | 2.78 2.76", "Hf2 | 1.12 -2.75 -1.14 | -0.01 0.00 0.00 | 0.00 0.00 | 2.80 2.80", "Hf3 | 0.65 4.59 1.51 | -0.08 -0.07 0.01 | 0.00 0.00 | 2.76 2.74", "Hf4 | -1.74 -0.15 -0.65 | -0.03 0.00 0.01 | 0.00 0.00 | 2.79 2.78", "Hf5 | 1.50 -0.56 -3.57 | -0.01 0.00 0.02 | 0.00 0.00 | 2.78 2.78", "O3 | -0.50 -2.00 2.46 | 0.00 0.00 -0.01 | 0.00 0.00 | -1.34 -1.34", "O4 | 0.50 -2.31 -3.14 | -0.01 0.00 0.01 | 0.00 0.00 | -1.35 -1.35", "Hf6 | 0.73 -0.56 1.69 | 0.00 0.01 -0.01 | 0.00 0.00 | 2.77 2.76", "O5 | -1.04 0.30 1.22 | 0.01 0.01 -0.01 | 0.01 0.00 | -1.34 -1.35", "O6 | -0.73 1.55 -1.24 | -0.04 -0.04 -0.04 | 0.00 0.00 | -1.35 -1.34", "O7 | 0.06 4.19 -0.52 | 0.04 0.11 -0.10 | 0.00 0.00 | -1.35 -1.34", "Hf7 | 1.07 2.48 -0.98 | -0.08 0.00 0.07 | 0.02 0.00 | 2.77 2.77", "Hf8 | 0.28 2.51 4.23 | -0.02 0.03 0.04 | 0.00 0.00 | 2.77 2.75", "Hf9 | 2.89 2.03 1.99 | 0.01 0.00 -0.01 | 0.00 0.00 | 2.78 2.77", "O8 | -3.26 0.99 0.32 | -0.01 0.00 -0.02 | 0.00 0.00 | -1.40 -1.40", "O9 | -0.98 3.83 5.12 | -0.03 -0.09 0.13 | 0.03 0.00 | -1.33 -1.34", "O10 | -3.68 0.93 2.95 | -0.03 -0.01 0.03 | 0.00 0.00 | -1.42 -1.42", "Hf10 | -2.60 5.02 4.62 | 0.07 -0.05 -0.04 | 0.01 0.00 | 2.78 2.78"]}, "curves_in_HSE06": {"columns": "x | Q in u½Å | the cell's energy in eV above its own minimum, of F_i–F_i(-1) | of F_i–F_i(-2). Brackets mark a point that the curve leaves out, as one charge's electrons are changing their state there or before it, and a dash one that wasn't obtained.", "points": ["-1.23 | -5.47 | 2.583 | (7.149)", "-0.91 | -4.02 | 1.399 | (5.940)", "-0.60 | -2.66 | 0.606 | 4.469", "-0.30 | -1.34 | 0.150 | 3.048", "0.00 | 0.00 | 0.000 | 1.833", "0.25 | 1.11 | 0.098 | 1.045", "0.50 | 2.22 | 0.378 | 0.473", "0.75 | 3.33 | 0.814 | 0.121", "1.00 | 4.43 | (1.332) | 0.000", "1.27 | 5.63 | (1.694) | 0.153", "1.53 | 6.79 | – | 0.622", "1.78 | 7.90 | – | 1.430", "2.02 | 8.98 | – | 2.640"]}, "host_crystal": {"primitive_cell_Å": ["5.1136 0.0000 -0.0068", "0.0000 5.1816 0.0000", "-0.8647 0.0000 5.2237"], "supercell_matrix": [[-1, 2, -1], [1, 2, 1], [2, -1, -1]], "nearest_image_Å": 12.4, "means_over_directions_in_r²SCAN": {"optical_permittivity": 4.55, "static_permittivity": 17.6, "mean_longitudinal_optical_phonon_meV": 83}, "masses_of_one_band_and_valley_in_HSE06": {"electron": {"density_of_states": 1.6, "harmonic_mean": 1.3}, "hole": {"density_of_states": 3.1, "harmonic_mean": 2.7}}}, "notes_on_the_results": {"notes_with_values_in_HSE06_unless_they_name_another_method": ["F_i–F_i(-1) is never the lowest charge (a negative U), by at least 0.72 eV: 0 and -2 are equal at 2.16 eV from the valence band's edge.", "This F_i–F_i(-2) lies 0.61 eV above the lowest that was found at that charge, and so is metastable. The level between the two charges' lowest states is at 1.44 eV from the valence band's edge.", "In HSE06 and DD-r²SCAN the carrier changes its orbital on the defect between the minima. The curves keep to one orbital, so barriers beyond that change are less sure."]}, "run_times": ["HSE06 relaxation and search for lower electronic states in our DFT code, 4 runs (146 atoms): 28 to 77 s each on one H100.", "HSE06 in our DFT code: both charges' relaxations, the points of both curves, and the searches for lower electronic states (146 atoms): 251 s on one H100.", "HSE06 relaxation of the perfect supercell, and band edges in the primitive cell, in our DFT code (144 atoms): 19 s on one H200.", "HSE06 electron–phonon couplings with the band edges in our DFT code (146 atoms): 194 s on one H100.", "DD-r²SCAN in our DFT code: both charges' relaxations, the points of both curves, and the searches for lower electronic states (146 atoms): 483 s on one H100.", "DD-r²SCAN relaxation of the perfect supercell, and band edges in the primitive cell, in our DFT code (144 atoms): 26 s on one H200.", "HISS in our DFT code: both charges' relaxations, the points of both curves, and the searches for lower electronic states (146 atoms): 339 s on one H100.", "HISS relaxation of the perfect supercell, and band edges in the primitive cell, in our DFT code (144 atoms): 49 s on one H200.", "r²SCAN in our DFT code: both charges' relaxations, the points of both curves, and the searches for lower electronic states (146 atoms): 1,143 s on 32 vCPUs (Intel Xeon 6975P-C).", "r²SCAN relaxation of the perfect supercell, and band edges in the primitive cell, in our DFT code (144 atoms): 21 s on 32 vCPUs (AMD EPYC)."]}